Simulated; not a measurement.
{"formula": "Sc2Fe2Co15", "space_group": "R-3m", "property": "Bader charges", "method": {"name": "r²SCAN, with Bader's analysis of the density", "program": "our DFT code", "known_error": "In our tests on over 100 crystals, our DFT code's and VASP's mean charges of an element differed by 0.01 e in the median, and by about 0.3 e at most, in perchlorates, where our DFT code's match a calculation with all the electrons."}, "notes": ["Sites are numbered by element in the order of the structure's list, and are given only where an element's atoms differ by 0.05 e or more.", "A Bader charge is not an oxidation state: in a salt it's usually smaller, and in an alloy it also counts how the atoms share the space.", "Our own script averages the atoms' charges, and gives any maximum of the density on a bond between two like atoms of a non-metal or metalloid to those atoms.", "Electrons between the atoms, as in an electride, count as an atom's unless the density has a maximum there.", "The remaining notes are on the crystal's structure and ground state.", "r²SCAN puts the magnetic metals Cr, Fe and Co too low in energy beside many of their compounds, so one that has been made can seem unstable, most of all where that element is among its competing phases.", "r²SCAN can give a metal moments that are too large, or that the real one lacks, and can choose the wrong order."], "structure": {"cell": {"a": 8.185, "c": 11.98}, "sites": [["Sc", "6c", 0, 0, 0.3479], ["Fe", "6c", 0, 0, 0.0994], ["Co", "9d", 0.5, 0, 0.5], ["Co", "18f", 0.2914, 0, 0], ["Co", "18h", 0.164, 0.836, 0.4835]], "relaxed_in": "r²SCAN", "starting_structure": "a calculated one from the Alexandria database"}, "values": {"mean_charges_e": {"Sc": 1.63, "Fe": 0.28, "Co": -0.25}, "charges_of_unlike_sites_e": {"Co1": -0.28, "Co2": -0.2, "Co3": -0.29}, "mean_basin_volumes_Å3": {"Sc": 10.8, "Fe": 11.4, "Co": 12.5}}, "ground_state": {"method": "r²SCAN", "program": "our DFT code", "energy_above_hull_meV_per_atom": 40, "magnetic_order": "ferromagnetic"}, "run_times": {"this_property": ["Our DFT code, r²SCAN single point with Bader charges (19 atoms, 500 k-points, spin-polarised): 1.8 min on 16 vCPUs (Intel Xeon)."]}}